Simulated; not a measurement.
{"formula": "HfZrO4", "space_group": "Cmmm", "property": "point defect", "of": {"defect": "C on Zr's site"}, "method": {"name": "HSE06 supercell at one k-point, with the atoms relaxed from where r²SCAN left them after a search in PBEsol, and corrected for its size, with r²SCAN's changes of energy in a larger supercell of 144 atoms", "program": "VASP 6.6.1, with our DFT code for the band gap and the permittivities, and pydefect 0.10.1 for the correction", "known_error": "This sort of defect wasn't checked systematically, but donors' levels deeper than 0.1 eV were 0.3 eV from measured ones on average, and anion vacancies' 0.5 eV; it binds localised holes less deeply than our study in r²SCAN, by up to 2 eV in the widest gaps; those tests had no larger supercell and no relaxation in the hybrid. This method failed a later check on impurities of many sorts, though it would have passed without the cases in Ge. It missed 11 of 52 measured levels, and we allowed at most a fifth. With each missed one put at a band edge, it was off by 17% of the gap on average, and a guess of mid-gap by 24%. That leaves out 54 more, which it hadn't settled or hadn't been run for. Of the 33 in hosts other than Ge it missed 2, and was off by 9%, against that guess's 24%."}, "notes": ["Charges from +4 to −2 were calculated, in a supercell of 72 atoms whose images lie 9.7 Å apart. There, at one mean-value k-point, away from Γ, VASP relaxed 37 defect structures with PBEsol, and then, with r²SCAN, the best at each charge that the defect held. A relaxation stops, often at its first step in the second functional, once it is predicted to gain under 4 meV more in the first or 8 meV in the second, and that gain is counted. One that runs out of steps may have up to 50 meV left. The size correction (after Kumagai and Oba) uses a static permittivity of 27 to 32 by axis.", "An electron that might trap itself beside it wasn't sought. This C has no valence electron left to give once the defect's charge is 0, so at +4 the further holes are on the host's atoms. Only the nearest neighbours are listed, so longer bonds may be left out.", "The remaining notes are on the crystal's structure and ground state.", "The gap in r²SCAN is typically 20 to 30% too narrow, by our tests."], "caution": "Some of these results are doubtful; see the notes after them.", "structure": {"cell": {"a": 6.856, "b": 6.871, "c": 3.238}, "sites": [["Hf", "2a", 0, 0, 0], ["Zr", "2c", 0.5, 0, 0.5], ["O", "4g", 0.3043, 0, 0], ["O", "4j", 0, 0.1935, 0.5]], "relaxed_in": "r²SCAN", "starting_structure": "a calculated one from the Materials Project"}, "values": {"host_band_gap_eV": 5.31, "stable_charges": [4, 0, -2], "transition_levels": [{"charges": "+4/0", "above_valence_band_eV": 0.9, "below_conduction_band_eV": 4.41}, {"charges": "0/-2", "above_valence_band_eV": 4.53, "below_conduction_band_eV": 0.78}]}, "ground_state": {"method": "r²SCAN", "program": "our DFT code", "energy_above_hull_meV_per_atom": 52, "magnetic_order": "none"}, "notes_on_the_results": {"notes": ["VASP then relaxed the perfect cell and eight of the defect's structures in HSE06, on the same lattice. The perfect cell's atoms moved by up to 0.01 Å, which gained 0.01 eV, and the defect's structures were given the same moves beforehand. The valence-band top is the perfect cell's highest level, moved by r²SCAN's step from its k-point to the true top. The gap of 5.31 eV is HSE06's by our DFT code on r²SCAN's structure, plus the 0.01 eV by which relaxing widened it at the cell's k-point. These values leave out spin–orbit coupling, which hardly changes the ground state's gap.", "With r²SCAN, VASP also relaxed the states that are stable or nearly so in a larger supercell, of 144 atoms whose images lie 13.7 Å apart, and corrected them likewise. That changed their energies by +0.40 eV at +4, +0.36 eV at +3, +0.03 eV at +2, −0.08 eV at +1, −0.09 eV at 0, +0.01 eV at −1 and −0.08 eV at −2. HSE06 wasn't run in that cell, and its energies at those charges are given the same changes. A still larger cell might move a level by up to as much again, either way.", "As the Fermi level rises through the gap, the defect's charge goes from +4 to 0, then −2. (+4/0) lies 0.90 eV above the valence-band top and 4.41 eV below the conduction-band bottom. It takes more than one electron at once (negative U), and there the charge +3 lies 0.23 eV higher, +2 lies 1.13 eV higher and +1 lies 0.16 eV higher. (0/−2) lies 4.53 eV above the valence-band top and 0.78 eV below the conduction-band bottom. It takes more than one electron at once (negative U), and there the charge −1 lies 0.96 eV higher.", "Counting from the valence-band top, the study from r²SCAN's energies, in HSE06's gap of 5.30 eV on r²SCAN's structure, has (+4/+1) at 0.73 eV; (+1/0) at 0.93 eV; (0/−2) at 4.30 eV. That study's energy at a charge of +1 isn't plain r²SCAN's, whose self-interaction tends to spread a carrier. The trapped hole's energy is taken from its orbital, as calculated in the same structure without that carrier.", "At a charge of 0, it has 3 O at 1.30 Å, where Zr had 6 O at 2.10 Å (of which 3 O are now 3.13 to 3.19 Å away), and lies 1.2 Å off the site. At a charge of −2, it has 1 O at 1.19 Å, where Zr had 6 O at 2.10 Å (of which 5 O are now 2.43 to 2.95 Å away), and lies 0.7 Å off the site. At a charge of +4, it has 3 O at 1.30 Å, where Zr had 6 O at 2.10 Å (of which 3 O are now 2.37 to 3.05 Å away), and lies 1.2 Å off the site, and one O atom has moved 2.0 Å off its site, and two O have formed a bond of 1.42 Å.", "The defect's own relaxation in HSE06 gained 0.05 eV at +4, 0.04 eV at +3, 0.02 eV at +2, 0.02 eV at +1, 0.02 eV at 0, 0.05 eV at −1 and 0.03 eV at −2. With self-interaction taken out, the study in r²SCAN traps a hole 0.93 eV from the valence-band top, at a charge of +1. Methods can differ by half an eV or more on such a carrier, even on one structure.", "The following capture's numbers are only for information, and aren't settled, since one of its two states isn't counted as stable. At a charge of +4 the defect can capture an electron from the conduction-band bottom, which frees 4.18 eV. The atoms then move, by 6.5 amu^½ Å in mass-weighted distance, and give 3.49 eV to phonons, so the emission peaks at 0.68 eV. Of that relaxation, 0.20 eV is the correction for the cell's size, mostly for the ions' polarisation beyond it. The motion and its forces are only those within the cell. By the forces that set off that motion, the phonons' mean energy is 27 meV, and so the Huang–Rhys factor is 127. That makes the band 0.73 eV wide at half its height in the cold, and 1.05 eV at 300 K. The two states' parabolas cross 0.03 eV up, which is the classical barrier to capture without light. Any error in HSE06's gap passes into these energies. This capture is at the level (+4/+3), 1.13 eV above the valence-band top and 4.18 eV below the conduction-band bottom. That isn't among the levels above, since the state at a charge of +3 misses being stable by 0.23 eV where it comes nearest. In that state, with one unpaired electron and 93% of the atoms' spin on two O, it has 3 O at 1.30 Å, where Zr had 6 O at 2.10 Å (of which 3 O are now 2.50 to 3.15 Å away), and lies 1.3 Å off the site, and one O atom has moved 1.4 Å off its site, and two O have formed a bond of 1.32 Å.", "In the study in r²SCAN, but for the move of the valence-band top to HSE06's, the last hole at a charge of +4 is bound hardly more deeply, if at all, than one that traps itself in the perfect crystal, which gains 0.34 eV with its self-interaction avoided. So it may belong or pass to the host, and that charge may not be stable. HSE06 often makes so wide a gap too narrow, by a few tenths of an eV or, in the widest, by over 2 eV, so levels may lie further from one edge or both than is given, and one just inside the true gap may be missed.", "The functionals r²SCAN, HSE06 and DD-RSH-CAM agree that this defect can turn positive (a donor level) or negative (an acceptor level), but not on its charges: in r²SCAN and DD-RSH-CAM it is stable at a charge of +4, +1, 0 and −2; in HSE06 at +4, 0 and −2. A level counts here however deep it is, and needn't dope the crystal. Of the levels that can be compared, (+4/+1) differs most: r²SCAN and DD-RSH-CAM put it 14% and 25% of the way up their gaps, and differ by 11% of the gap. These results aren't independent: each hybrid starts from r²SCAN's structures and spins and tries no other charge, and r²SCAN takes HSE06's band edges.", "Across a series of dopants on Zr's site in this crystal, r²SCAN, HSE06 and DD-RSH-CAM agree on the trend of the levels that all three give as values. Among 10 dopants, 11 pairs of those levels have the same charges and lie at least 5% of the gap apart in some functional, and all three put 11 of these pairs in the same order. That leaves out any level that one of them doesn't settle, on which they may agree less. On whether a dopant can turn positive, negative, both or neither anywhere in the gap, they agree for 6 of the 8 whose stable charges all three give.", "The remaining notes are on the crystal's structure and ground state.", "Another structure of this formula, one from the Materials Project in space group I4_1md, lies 15 meV per atom below the crystal."]}, "run_times": {"this_property": ["Our DFT code, r²SCAN single point (6 atoms, 128 k-points): 6 s on 4 vCPUs (AMD EPYC).", "Our DFT code, HSE06 single point (6 atoms, 64 k-points): 6 s on 16 vCPUs (AMD EPYC).", "Our DFT code, r²SCAN single point with band energies (6 atoms, 216 k-points, bands at 4 k-points): 4 s on 4 vCPUs (AMD EPYC).", "Our DFT code, r²SCAN DFPT Γ-point phonons, permittivity and Born charges with their ground state (6 atoms, 128 k-points, further k-points of its own for the field's response): 28 s on 4 vCPUs (AMD EPYC).", "pydefect, finite-size charge corrections, 66 runs: 2 to 4 s each on 4 vCPUs, summing to 2.5 min.", "Its runs, timed or not, include those on the perfect crystal, and the semilocal search for the defect's structures."]}}